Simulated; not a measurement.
{"formula": "BaNd2CoO5", "space_group": "Immm", "property": "infrared spectrum", "method": {"name": "r²SCAN+U (U = 2.3 eV on Co), from the harmonic vibrations at Γ and the Born charges, with those charges from Berry phases, and with the electronic permittivity in HSE06", "program": "our DFT code", "known_error": "In our tests of r²SCAN on 200 measured infrared and Raman lines of 41 crystals, half of the frequencies were within 1.6% and nine in ten within 7%, soft ones worst, but no intensity was compared with a measurement; none of those tests used our PAW files with 4f in the core or was on a magnet."}, "notes": ["In our tests HSE06's electronic permittivity was 5% below the measured one in MnO, and 7 to 25% below PBEsol+U's in four oxides.", "By symmetry, the optical modes are 3Ag + B1g + 2B2g + 3B3g, seen in Raman spectra alone; 5B1u + 5B2u + 4B3u, seen in infrared spectra alone; and Au, seen in neither.", "Only a few kinds of bond are examined in naming a mode's motion, so it may also stretch others.", "The magnetic order has less symmetry than the atoms, and the modes are averaged over its domains, so any splitting that it causes is left out.", "The lines are at their harmonic, transverse frequencies, and a negative one is imaginary. Stability away from Γ wasn't calculated. Intensities are areas, averaged over directions and for a mole of the formula as it's written. A relative one has the largest as 100, and is null where symmetry forbids the line. Brackets give the direction of the field that is absorbed. Only the main shares of the kinetic energy are given.", "The remaining notes are on the crystal's structure and ground state.", "Nd is calculated as trivalent, with its 4f electrons held in the core, so their moment and levels are left out. Its PAW file is pslibrary's, regenerated with an added f projector that was set by agreement with VASP.", "In our tests on oxides, the gap in r²SCAN with a U missed measured ones by 0.5 eV on average, and was about as often too wide as too narrow.", "r²SCAN+U can choose the wrong magnetic order, or give one to a crystal that really has none."], "caution": "Some of these results are doubtful; see the notes after them.", "structure": {"cell": {"a": 3.818, "b": 5.963, "c": 11.87}, "sites": [["Ba", "2a", 0, 0, 0], ["Nd", "4j", 0.5, 0, 0.2971], ["Co", "2c", 0.5, 0.5, 0], ["O", "2d", 0.5, 0, 0.5], ["O", "8l", 0, 0.2428, 0.3543]], "relaxed_in": "r²SCAN+U (U = 2.3 eV on Co)", "starting_structure": "a measured one from the Crystallography Open Database"}, "values": {"infrared_active_lines": 14, "strongest_line_cm-1": null, "as_calculated_for_the_unstable_structure": {"strongest_line_cm-1": 307, "its_intensity_km_per_mol": 1499, "total_intensity_km_per_mol": 6850, "highest_polar_longitudinal_frequency_cm-1": 752, "lines": [{"frequency_cm-1": -54, "symmetry": "B2u (∥ b)", "relative_intensity": 6, "raman_active": false, "kinetic_energy": "O 38%, Co 26%, Ba 19%"}, {"frequency_cm-1": 14, "symmetry": "B3u (∥ a)", "relative_intensity": 6, "raman_active": false, "kinetic_energy": "Ba 75%, Nd 17%"}, {"frequency_cm-1": 97, "symmetry": "B1u (∥ c)", "relative_intensity": 6, "raman_active": false, "kinetic_energy": "Ba 71%"}, {"frequency_cm-1": 102, "symmetry": "B2u (∥ b)", "relative_intensity": 13, "raman_active": false, "kinetic_energy": "Ba 51%, O 35%"}, {"frequency_cm-1": 126, "symmetry": "B2g", "relative_intensity": null, "raman_active": true, "kinetic_energy": "Nd 99%"}, {"frequency_cm-1": 140, "symmetry": "B2u (∥ b)", "relative_intensity": 2, "raman_active": false, "kinetic_energy": "O 48%, Co 41%"}, {"frequency_cm-1": 173, "symmetry": "B3g", "relative_intensity": null, "raman_active": true, "kinetic_energy": "O 99%"}, {"frequency_cm-1": 176, "symmetry": "B3u (∥ a)", "relative_intensity": 28, "raman_active": false, "kinetic_energy": "Co 51%, Nd 28%, O 22%"}, {"frequency_cm-1": 177, "symmetry": "Ag", "relative_intensity": null, "raman_active": true, "kinetic_energy": "Nd 99%"}, {"frequency_cm-1": 196, "symmetry": "B1u (∥ c)", "relative_intensity": 21, "raman_active": false, "kinetic_energy": "Co 75%", "motion": "stretches Co–O"}, {"frequency_cm-1": 209, "symmetry": "B3g", "relative_intensity": null, "raman_active": true, "kinetic_energy": "Nd 98%"}, {"frequency_cm-1": 248, "symmetry": "Au", "relative_intensity": null, "raman_active": false, "kinetic_energy": "O 100%"}, {"frequency_cm-1": 254, "symmetry": "B2u (∥ b)", "relative_intensity": 84, "raman_active": false, "kinetic_energy": "O 68%, Nd 16%"}, {"frequency_cm-1": 287, "symmetry": "B2g", "relative_intensity": null, "raman_active": true, "kinetic_energy": "O 99%"}, {"frequency_cm-1": 293, "symmetry": "B3u (∥ a)", "relative_intensity": 89, "raman_active": false, "kinetic_energy": "O 76%, Co 20%"}, {"frequency_cm-1": 307, "symmetry": "B1u (∥ c)", "relative_intensity": 100, "raman_active": false, "kinetic_energy": "O 70%, Nd 28%"}, {"frequency_cm-1": 319, "symmetry": "B1g", "relative_intensity": null, "raman_active": true, "kinetic_energy": "O 100%"}, {"frequency_cm-1": 361, "symmetry": "B2u (∥ b)", "relative_intensity": 44, "raman_active": false, "kinetic_energy": "O 96%", "motion": "stretches Co–O"}, {"frequency_cm-1": 370, "symmetry": "B3g", "relative_intensity": null, "raman_active": true, "kinetic_energy": "O 100%", "motion": "stretches Co–O"}, {"frequency_cm-1": 406, "symmetry": "B1u (∥ c)", "relative_intensity": 28, "raman_active": false, "kinetic_energy": "O 98%"}, {"frequency_cm-1": 411, "symmetry": "Ag", "relative_intensity": null, "raman_active": true, "kinetic_energy": "O 99%"}, {"frequency_cm-1": 486, "symmetry": "Ag", "relative_intensity": null, "raman_active": true, "kinetic_energy": "O 100%", "motion": "stretches Co–O"}, {"frequency_cm-1": 544, "symmetry": "B1u (∥ c)", "relative_intensity": 0, "raman_active": false, "kinetic_energy": "O 100%"}, {"frequency_cm-1": 711, "symmetry": "B3u (∥ a)", "relative_intensity": 31, "raman_active": false, "kinetic_energy": "O 83%, Co 17%", "motion": "stretches Co–O"}]}}, "ground_state": {"method": "r²SCAN+U", "program": "our DFT code", "energy_above_hull_meV_per_atom": 0, "magnetic_order_without_4f_moments": "antiferromagnetic"}, "notes_on_the_results": {"notes": ["The second strongest line, at 293 cm⁻¹, is 89% as strong as the strongest, so a small error could make them change places. No line or strength counts as a value, since the structure is unstable.", "The Born charges, as means over directions and each element's atoms, are 2.86 for Ba, 3.82 for Nd, 2.02 for Co and −2.50 for O. A line's dipole needn't follow from the mean Born charges, since their principal values run from −3.00 to −1.67 for O.", "An imaginary frequency means that in r²SCAN+U the crystal would distort along that vibration. Moving the atoms along the vibration at 54i cm⁻¹ would lower the space group to Imm2."]}, "run_times": {"this_property": ["Our DFT code, r²SCAN+U finite-difference Γ-point phonons with their ground state (18 atoms, 60 k-points, spin-polarised): 40 min on 16 vCPUs (Intel Xeon).", "Our DFT code, r²SCAN+U single point with Berry-phase polarisation, 17 runs (18 atoms, 100 k-points, spin-polarised): 15 to 68 s each on 16 vCPUs, summing to 12 min.", "Our DFT code, HSE06 single point (18 atoms, 18 k-points, spin-polarised): 2.0 min on 16 vCPUs (Intel Xeon).", "Our DFT code, HSE06 DFPT permittivity and Born charges with their ground state (18 atoms, 18 k-points, spin-polarised): 6.2 min on 32 vCPUs (Intel Xeon).", "Together these used 18 vCPU-hours."]}}